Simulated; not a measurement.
{"formula": "RbCo2SbCl8", "space_group": "R-3", "property": "magnetic ground state among collinear orders", "method": {"name": "r²SCAN+U+rVV10 (U = 2.3 eV on Co)", "program": "dft", "known_error": "On oxides and halides with a U in our tests, it told rightly whether a magnet has a net moment or is an antiferromagnet in 158 of 184, missed measured ordered moments by 0.3 μB on average, and gave an order to 10 of 11 that really have none. Its competing phases and elements may have used any of our builds. Put on one zero, their energies agreed within 0.13 meV per atom in nine of ten, but about one magnetic run in fifty ended in another state."}, "notes": ["The moments are spins alone, and a site's is that within a sphere whose radius is about 0.4 of its atom's shortest bond.", "A label such as Cl1 counts that element's sites, in the structure's order.", "The values with spin–orbit coupling rest on a further run, with no atom moved and the spins started along c. All the others leave it out.", "In our tests on five chlorides and bromides, the gap in r²SCAN with a U was up to 1.5 eV too narrow."], "caution": "Some of these results are doubtful; see the notes after them.", "values": {"magnetic_order": "antiferromagnetic", "kind_of_order_is_decided_in_this_method": true, "net_moment_μB_per_formula_unit": 0.0, "site_moments_μB": {"Co": [2.55, -2.55], "Cl1": [0.07, -0.07], "Cl2": [0.03, -0.03]}, "with_spin_orbit": {"sizes_of_spin_moments_μB": {"Co": 2.54}}, "without_it_on_the_same_k_points": {"sizes_of_spin_moments_μB": {"Co": 2.55}}, "list_of_orders": [{"order": "spins opposed in none of the Co–Co pairs at 5.79 Å and all at 5.86 Å", "energy_meV_per_magnetic_atom": -1.0}, {"order": "the ground state's order (spins opposed in all of the Co–Co pairs at 5.79 Å and all at 5.86 Å)", "energy_meV_per_magnetic_atom": -0.9}, {"order": "spins opposed in 1/3 of the Co–Co pairs at 5.79 Å and 1/3 at 5.86 Å", "energy_meV_per_magnetic_atom": -0.8}, {"order": "spins opposed in 2/3 of the Co–Co pairs at 5.79 Å and 1/3 at 5.86 Å", "energy_meV_per_magnetic_atom": -0.7}, {"order": "parallel spins", "energy_meV_per_magnetic_atom": 0}]}, "structure": {"cell": {"a": 6.348, "c": 27.182}, "sites": [["Rb", "3a", 0, 0, 0], ["Co", "6c", 0, 0, 0.2508], ["Sb", "3b", 0, 0, 0.5], ["Cl", "6c", 0, 0, 0.3317], ["Cl", "18f", 0.0172, 0.351, 0.5565]], "relaxed_in": "r²SCAN+U+rVV10 (U = 2.3 eV on Co)", "starting_structure": "a calculated one from the Alexandria database"}, "ground_state": {"method": "r²SCAN+U+rVV10", "program": "dft", "energy_above_hull_meV_per_atom": 77}, "notes_on_the_results": {"notes": ["By their coarse meshes of k-points, the list's energies can be several meV off.", "Spins are opposed in all of the Co–Co pairs at 5.79 Å and in all at 5.86 Å. The spins form alternating (001) layers, 4.6 Å apart.", "This is the lowest state found from 14 collinear starts. The list's distances and energies, per Co, are from rougher runs with fewer k-points, on the structure relaxed from parallel spins. With the full k-points, and relaxed only where that promised a gain, this state lies 0.9 meV per Co below parallel spins. Relaxing this order promised next to no gain, so its structure is the one to which the parallel start relaxed. The order that is lowest in the list has no final run to set against this one, so the pattern of the opposed spins is in doubt. The list leaves out further states, from −0.1 up.", "The electrons with a U may settle in several states, and this is the lowest that a search found in this cell."]}}